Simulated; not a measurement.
{"formula": "CdZnTe2", "space_group": "R3m", "property": "surface energy and band edges", "of": {"face": "(1 1 -2 0)", "termination": "CdZnTe2, with CdZnTe2 at 2.22 Å beneath it as cut"}, "method": {"name": "r²SCAN+rVV10 on a slab, with HSE06 for the band edges that are marked so", "program": "dft", "known_error": "In our tests on ten faces, ionisation energies were on average 0.4 eV off in HSE06 and 0.8 in r²SCAN, and up to 1.1 and 1.7 too low (MgO), and seven faces' affinities 0.3 and 0.4 eV off on average, and up to 0.9 and 1.2; the surface energy is untested."}, "notes": ["The cut breaks 3.6 Cd–Te (2.78 Å) and 3.6 Zn–Te (2.69 Å) bonds per nm², for the two new faces together.", "The slab is bare and stoichiometric. A learned potential (PET-OMat) chose its cut and starting positions, from which r²SCAN+rVV10 relaxed it, with its middle held. A reconstruction may have been missed.", "The remaining notes are on the crystal's structure and ground state.", "The gap in r²SCAN+rVV10 is typically 20 to 30% too narrow, by our tests.", "With spin–orbit coupling a gap in r²SCAN+rVV10 is usually too narrow, so it needn't be nearer the real one than the gap without."], "values": {"surface_energy_J_per_m2": 0.36, "ionisation_energy_eV": 5.33, "electron_affinity_eV": 4.09, "ionisation_energy_hse06_eV": 5.57, "electron_affinity_hse06_eV": 3.88, "gap_at_face_eV": 1.24, "tensile_surface_stress_averaged_over_directions_N_per_m": 0.4, "outer_atoms_move_out_from_slab_middle_A": {"Te": {"least": -0.02, "greatest": 0.41}, "Zn": -0.67, "Cd": -0.47}}, "structure": {"cell": {"a": 4.446, "c": 21.933}, "sites": [["Cd", "3a", 0, 0, 0], ["Zn", "3a", 0, 0, 0.4977], ["Te", "3a", 0, 0, 0.128], ["Te", "3a", 0, 0, 0.6176]], "relaxed_in": "r²SCAN+rVV10", "starting_structure": "a calculated one from the Alexandria database", "slab": {"atoms": 40, "thickness_A": 22.2, "surface_cell": {"a": 7.7, "b": 7.75, "gamma": 70.7}}}, "ground_state": {"method": "r²SCAN+rVV10", "program": "dft", "energy_above_hull_meV_per_atom": 21, "magnetic_order": "none"}, "notes_on_the_results": {"notes": ["The values leave out spin–orbit coupling, which takes the crystal's gap from 1.24 to 0.97 eV, and can move both band edges.", "The remaining notes are on the crystal's structure and ground state.", "Another structure of this formula, one from the Materials Project in space group I-42d, lies 18 meV per atom below the crystal."]}, "run_times": {"this_property": ["The learned potential PET-OMat, first guess at the structure, which DFT may not use (4 atoms): 10 s on 4 vCPUs (AMD EPYC).", "The learned potential PET-OMat, screening and relaxations of candidate slabs, 3 runs (at most 128 atoms): from 41 s (1 face) to 1.7 min (12 faces) on 16 vCPUs (Intel Xeon), summing to 3.2 min.", "r²SCAN+rVV10 relaxation in a fixed cell, 6 runs (cell with vacuum): from 32 s (28 atoms, 9 k-points, 4 steps) to 86 s (56 atoms, 4 k-points, 6 steps) on 16 vCPUs (AMD EPYC), summing to 6.0 min.", "r²SCAN+rVV10 single point, 9 runs (cell with vacuum): from 22 s (28 atoms, 9 k-points) to 86 s (56 atoms, 9 k-points) on 16 vCPUs (AMD EPYC), summing to 7.6 min.", "r²SCAN+rVV10 single point, 5 runs: from 10 s (4 atoms, 99 k-points) to 42 s (28 atoms, 4 k-points, cell with vacuum) on 4 vCPUs (AMD EPYC), summing to 2.1 min.", "r²SCAN+rVV10 single point with band energies, 3 runs (cell with vacuum): from 92 s (40 atoms, 10 k-points, bands at 21 k-points) to 5.8 min (56 atoms, 9 k-points, bands at 20 k-points) on 16 vCPUs (AMD EPYC), summing to 9.0 min.", "r²SCAN+rVV10 single point with band energies, 2 runs (4 atoms, bands at 1 k-point): 8 s (64 k-points) and 9 s (108 k-points) on 4 vCPUs (AMD EPYC).", "HSE06 single point (4 atoms, 108 k-points): 19 s on 16 vCPUs (Intel Xeon).", "HSE06 single point, 3 runs (cell with vacuum): from 7.6 min (28 atoms, 3 k-points) to 63 min (40 atoms, 4 k-points) on 16 vCPUs, summing to 95 min.", "Together these used 32 vCPU-hours.", "These runs were for 3 cuts of its faces together."]}}